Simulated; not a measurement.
{"formula": "NaCaSiO3(OH)", "space_group": "P2_1", "property": "point defect", "of": {"defect": "Ca on Na's site"}, "method": {"name": "DD-RSH-CAM supercell at one k-point, with the atoms held where r²SCAN left them after a search in PBEsol, and corrected for its size", "program": "VASP 6.6.1, with our DFT code for the band gap and the permittivities, and pydefect 0.10.1 for the correction"}, "notes": ["Charges from +1 to −1 were calculated, in a supercell of 96 atoms whose images lie 9.8 Å apart. There, at one mean-value k-point, away from Γ, VASP relaxed eleven defect structures with PBEsol, and then, with r²SCAN, the best at each charge that the defect held. A relaxation stops, often at its first step in the second functional, once it is predicted to gain under 4 meV more in the first or 8 meV in the second, and that gain is counted. One that runs out of steps may have up to 50 meV left. The size correction (after Kumagai and Oba) uses a static permittivity of 6.8 to 12.1 by axis.", "This Ca has its usual valence at a charge of +1, so at −1 the last electrons may be trapped on the host's atoms beside it. Only the nearest neighbours are listed, so longer bonds may be left out.", "In our tests on nine oxides of Zn, Cd or main-group metals, DD-RSH-CAM's gap was always wider than the measured one, by 0.7 eV on average. So this gap may be too wide, and levels may lie nearer one edge or both than is given.", "The remaining notes are on the crystal's structure and ground state.", "The gap in r²SCAN is typically 20 to 30% too narrow, by our tests."], "caution": "Some of these results are doubtful; see the notes after them.", "structure": {"cell": {"a": 5.4, "b": 7.033, "c": 5.453, "beta": 116.46}, "sites": [["Na", "2a", 0.1376, 0, 0.2572], ["Ca", "2a", 0.504, 0.2516, -0.007], ["H", "2a", 0.4603, 0.268, 0.4639], ["Si", "2a", 0.1566, 0.5116, 0.3737], ["O", "2a", 0.1755, 0.0024, 0.802], ["O", "2a", 0.2651, 0.5047, 0.7032], ["O", "2a", 0.2885, 0.6928, 0.2884], ["O", "2a", 0.2888, 0.315, 0.2948]], "relaxed_in": "r²SCAN", "starting_structure": "a measured one from the Crystallography Open Database"}, "values": {"host_band_gap_eV": 8.77, "stable_charges": [1, -1], "transition_levels": [{"charges": "+1/-1", "above_valence_band_eV": 6.72, "below_conduction_band_eV": 2.05}]}, "ground_state": {"method": "r²SCAN", "program": "our DFT code", "energy_above_hull_meV_per_atom": 0, "magnetic_order": "none"}, "notes_on_the_results": {"notes": ["VASP then ran DD-RSH-CAM on three of the defect's structures and on the perfect cell, with the atoms held. Those are the states that were stable in r²SCAN or might become so, and the hybrid hasn't tested any other charge. The valence-band top is the perfect cell's highest level, moved by r²SCAN's step from its k-point to the true top, and the gap of 8.8 eV is DD-RSH-CAM's by our DFT code. DD-RSH-CAM's share of exact exchange falls from 100% at short range to 38% at long range, which is the inverse of the crystal's electronic permittivity, and is half way between at 0.3 Å.", "As the Fermi level rises through the gap, the defect's charge goes from +1 to −1. (+1/−1) lies 6.72 eV above the valence-band top and 2.05 eV below the conduction-band bottom. It takes more than one electron at once (negative U), and there the charge 0 lies 1.83 eV higher.", "At a charge of +1, it has 5 O at 2.27 to 2.58 Å and 2 H at 2.48 to 2.60 Å, where Na had 4 O at 2.28 to 2.58 Å and 2 H at 2.47 to 2.60 Å. At a charge of −1, it has 1 H at 2.04 Å and 4 O at 2.31 to 2.44 Å, where Na had 4 O at 2.28 to 2.58 Å and 2 H at 2.47 to 2.60 Å (of which 1 H is now 2.84 Å away), and one H atom has moved 2.0 Å off its site.", "At a charge of −1, DD-RSH-CAM leaves a force of 1.9 eV/Å, net of any in the perfect cell, on an atom, so that state might gain up to some tenths of an eV by relaxing.", "At a charge of −1 each of the search's usual starting structures that settled in PBEsol left the extra electrons in its conduction band, which lies too low, or just below it, in an orbital that reaches far from the defect. In the perfect supercell, the best of nine other k-points puts the lowest empty level 0.66 eV higher than the usual one does. So four distorted starting structures were relaxed again at that k-point, whose total energies can't be set against the usual one's. The lowest structure that kept those electrons localised was relaxed in r²SCAN at the usual k-point, and kept them there too. Their orbital's largest share, 39%, is on one H. That H was a proton on one of the host's O atoms. It has left it and taken both electrons, and is now a hydride ion. So the charge of −1 sets in at the Fermi level at which the host is chemically reduced beside the defect, and not at that of an orbital in the gap. The change of zero-point energy is left out, and no barrier was calculated, so the unreacted donor may persist. The hydride may also go on to form H₂ with a second proton, which wasn't calculated, and would make the level deeper."], "on_the_method": {"known_error": "This sort of defect wasn't checked systematically, but donors' levels deeper than 0.1 eV were 0.4 eV from measured ones on average, and anion vacancies' 0.2 eV."}}, "run_times": {"this_property": ["Our DFT code, r²SCAN DFPT permittivity and Born charges with their ground state (16 atoms, 48 k-points, further k-points of its own for the field's response): 13 s on 16 vCPUs (AMD EPYC).", "Our DFT code, RPA@r²SCAN dielectric matrix at one q-point with its ground state (16 atoms, 4 k-points, 774 empty bands, 150 eV screening cutoff): 16 s on 16 vCPUs (AMD EPYC).", "Our DFT code, DD-RSH-CAM single point (16 atoms, 32 k-points): 59 s on 16 vCPUs (Intel Xeon).", "Our DFT code, DD-RSH-CAM's screened stand-in single point with band energies (16 atoms, 32 k-points, bands at 1 k-point): 60 s on 16 vCPUs (Intel Xeon).", "Our DFT code, r²SCAN single point (16 atoms, 48 k-points): 11 s on 4 vCPUs (Intel Xeon Platinum 8488C).", "Our DFT code, HSE06 single point with band energies (16 atoms, 32 k-points, bands at 1 k-point): 38 s on 16 vCPUs (AMD EPYC).", "Our DFT code, r²SCAN single point with band energies (16 atoms, 96 k-points, bands at 4 k-points): 22 s on 4 vCPUs (AMD EPYC).", "Our DFT code, r²SCAN DFPT Γ-point phonons, permittivity and Born charges with their ground state (16 atoms, 48 k-points, further k-points of its own for the field's response): 29 s on 16 vCPUs (AMD EPYC).", "pydefect, finite-size charge corrections, 11 runs: 2 to 3 s each on 4 vCPUs (AMD EPYC), summing to 26 s.", "pydefect, finite-size charge corrections, 2 runs: 3 to 5 s each on 16 vCPUs (AMD EPYC).", "Its runs, timed or not, include those on the perfect crystal, and the semilocal search for the defect's structures."]}}